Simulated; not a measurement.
{"formula": "C7H5ClN2O3", "space_group": "P2_1/c", "property": "relaxed structure and formation energy", "method": {"name": "r²SCAN+rVV10", "program": "dft", "known_error": "On molecular and organic crystals with hydrogen in our tests, none with a Hubbard U, it put 14 formation energies 0.1 eV per atom below their measured enthalpies, and made volumes 5% too small, on average. Its competing phases and elements may have used any of our builds. Put on one zero, their energies agreed within 0.13 meV per atom in nine of ten, but about one magnetic run in fifty ended in another state."}, "notes": ["The hull is built from a list of measured and predicted phases of these elements, in the same method. Most of those were relaxed by a learned potential and then loosely by DFT, which in a few left the potential's cell as it was.", "The formation energy leaves out zero-point energy, which matters with so much hydrogen, and in our tests those of compounds rich in N–H bonds lay 0.06 to 0.19 eV per atom below their measured enthalpies.", "The cohesive energy is relative to free atoms, and not to free molecules.", "An organic compound can lie far above the hull and still keep, since its bonds change only over high barriers.", "The groups are judged by their atoms' distances, and leave out bonds to metals.", "A label such as C1 counts that element's sites, in the structure's order.", "The formation energy is relative to graphite, H₂ molecules, O₂ molecules, N₂ molecules and Cl₂ molecules.", "Our list of phases has no other structure of this formula, so none was compared.", "In a crystal of molecules, the gap in r²SCAN+rVV10 was typically 35 to 45% narrower than by G₀W₀ in our tests."], "structure": {"cell": {"a": 8.879, "b": 7.16, "c": 13.571, "beta": 118.94}, "sites": [["C", "4e", 0.0229, 0.2142, 0.4801], ["C", "4e", 0.0582, 0.6303, 0.3939], ["C", "4e", 0.103, 0.7086, 0.4992], ["C", "4e", 0.1141, 0.1322, 0.189], ["C", "4e", 0.1944, 0.2155, 0.5623], ["C", "4e", 0.2389, 0.2076, 0.1676], ["C", "4e", 0.3216, 0.1269, 0.5344], ["H", "4e", 0.014, 0.6533, 0.1014], ["H", "4e", 0.1486, 0.0773, 0.2717], ["H", "4e", 0.3709, 0.2085, 0.2353], ["H", "4e", 0.4242, 0.5974, 0.9154], ["H", "4e", 0.4693, 0.7422, 0.8291], ["O", "4e", 0.2697, 0.0259, 0.4495], ["O", "4e", 0.3068, 0.6761, 0.1699], ["O", "4e", 0.3903, 0.6197, 0.5893], ["N", "4e", 0.2791, 0.717, 0.5915], ["N", "4e", 0.488, 0.1563, 0.6037], ["Cl", "4e", 0.2015, 0.537, 0.3567]], "relaxed_in": "r²SCAN+rVV10", "before_relaxation": {"source": "a measured one from the Crystallography Open Database", "space_group": "P2_1/c", "cell": {"a": 8.849, "b": 7.547, "c": 13.746, "beta": 117.98}, "sites": [["C", "4e", 0.0216, 0.216, 0.4804], ["C", "4e", 0.0594, 0.6359, 0.3967], ["C", "4e", 0.1027, 0.7076, 0.4985], ["C", "4e", 0.1078, 0.1454, 0.1857], ["C", "4e", 0.1915, 0.2098, 0.5603], ["C", "4e", 0.2291, 0.2201, 0.1654], ["C", "4e", 0.3169, 0.1254, 0.5332], ["H", "4e", 0.0098, 0.6681, 0.0888], ["H", "4e", 0.1371, 0.1004, 0.2552], ["H", "4e", 0.3409, 0.226, 0.2221], ["H", "4e", 0.4419, 0.5998, 0.912], ["H", "4e", 0.4863, 0.7144, 0.8409], ["O", "4e", 0.2678, 0.0331, 0.45], ["O", "4e", 0.3067, 0.6932, 0.1677], ["O", "4e", 0.3835, 0.613, 0.5888], ["N", "4e", 0.2793, 0.7076, 0.5896], ["N", "4e", 0.4824, 0.1493, 0.6015], ["Cl", "4e", 0.2046, 0.5416, 0.36]]}}, "values": {"formation_energy_eV_per_atom": -0.216, "energy_above_hull_meV_per_atom": 408, "cohesive_energy_eV_per_atom": 4.94, "band_gap_eV": 2.66, "gap_is_direct": false, "least_direct_gap_eV": 2.67, "density_g_per_cm3": 1.76, "volume_Å3_per_atom": 10.49, "magnetic_order": "none", "covalent_groups_of_non_metals_per_formula_unit": {"C7H5ClN2O3": 1}, "dimensions_of_bonding": 0, "is_polar": false, "nearest_neighbours_Å": {"H–N": 1.01, "C–H": 1.08, "O–N": 1.22, "C–O": 1.24, "C–C": 1.38, "C–Cl": 1.71}, "neighbours": {"C1, C4 and C6": "1 H at 1.08 Å and 2 C at 1.38 to 1.40 Å (C–C–C 121°)", "C2": "2 C at 1.39 and 1.40 Å (119° apart) and 1 Cl at 1.71 Å", "C3": "2 C at 1.39 and 1.40 Å and 1 N at 1.46 Å", "C5": "3 C (1 at 1.39, 1 at 1.40 and 1 at 1.49 Å)", "C7": "1 O at 1.24 Å, 1 N at 1.33 Å (O–C–N 122°) and 1 C at 1.49 Å", "H1, H2 and H3": "1 C at 1.08 Å", "H4": "1 N at 1.02 Å, facing 1 O at 1.87 Å (N–H···O 176°)", "H5": "1 N at 1.01 Å, facing 1 O at 2.02 Å (N–H···O 155°)", "O1": "1 C at 1.24 Å", "O2 and O3": "1 N at 1.22 to 1.24 Å", "N1": "2 O at 1.22 and 1.24 Å (123° apart) and 1 C at 1.46 Å", "N2": "2 H at 1.01 and 1.02 Å (119° apart) and 1 C at 1.33 Å", "Cl": "1 C at 1.71 Å"}, "lowest_mixture_of_other_formulas": [{"formula": "NH4Cl", "space_group": "P-43m", "share_of_atoms": 0.333, "formation_energy_eV_per_atom": -0.706, "structure_is_from": "the Materials Project"}, {"formula": "C", "share_of_atoms": 0.278}, {"formula": "C3H3O3N3", "space_group": "C2/c", "share_of_atoms": 0.222, "formation_energy_eV_per_atom": -0.711, "structure_is_from": "the Materials Project"}, {"formula": "CO2", "space_group": "Pa-3", "share_of_atoms": 0.167, "formation_energy_eV_per_atom": -1.384, "structure_is_from": "the Materials Project"}], "energy_above_that_mixture_meV_per_atom": 408}, "measured": ["Measured at 294 K: a = 8.849 Å, b = 7.547 Å, c = 13.746 Å and β = 117.98° (Liu et al., Acta Crystallographica E, 2009; COD 2220543). The relaxed volume is 6.9% smaller. In the measured cell, the relaxed fractional coordinates put every atom but H within 0.14 Å of its measured place, and every H within 0.28 Å. A measured place of H is often rough, above all where it was found with X-rays, which hardly see H and put it too near the atom that it is bonded to. One N atom's 2 nearest O in the measured crystal lie at a mean of 1.20 Å, and in the relaxed one the same atoms lie at a mean of 1.23 Å. Either the calculation or the measurement may be at fault, since published coordinates are often much less sure than the cell."], "notes_on_the_results": {"notes": ["DFT reaches this structure both by itself and after a learned potential has taken the relaxation's first steps. No distortion of lower symmetry was looked for, except any that an order of spins or orbitals brings, so the crystal may be unstable against one.", "Its volume ends 7% smaller than in the measured structure from which it began. The calculation leaves out thermal and zero-point expansion.", "The strongest bonds, judged by their lengths, form separate C₇H₅O₃N₂Cl groups, and the shortest contact between those is H–O at 1.87 Å. Between atoms other than H it is C–O at 2.89 Å.", "No moments survive from a start with parallel spins.", "The band gap is indirect, from a point near k = (0.37, 0.32, −0.07) to the zone-boundary point k = (0.5, 0.5, 0). At their nearest, the two edges' k-points lie 0.20 Å⁻¹ apart. The least direct gap lies at a point near k = (0.36, 0.38, −0.06). Here k is in the reciprocal axes of the conventional cell."]}, "run_times": {"relaxation_and_ground_state": ["The learned potential PET-MAD, first guess at the structure, which DFT may not use (72 atoms): 43 s on 4 vCPUs (AMD EPYC).", "r²SCAN+rVV10 single point, 2 runs (72 atoms, 12 k-points, spin-polarised): 12 to 35 s each on 16 vCPUs.", "r²SCAN+rVV10 relaxation, 4 runs (72 atoms): from 11 s (18 k-points, 2 steps) to 24 s (12 k-points, 14 steps) on 16 vCPUs (AMD EPYC), summing to 74 s.", "r²SCAN+rVV10 single point with band energies, 3 runs (72 atoms, 18 k-points): from 14 s (bands at 30 k-points) to 72 s (bands at 61 k-points) on 16 vCPUs, summing to 1.8 min.", "Together these used 63 vCPU-minutes."]}}